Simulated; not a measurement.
{"step": "SiHF3* → SiHF2* + F*", "face": "NbSi₂(10-12)", "about": "Part of a network of reactions for the thermal atomic layer deposition of NbSi2 on itself. The slab was cut from the crystal at rev-vdW-DF2's lattice (a = 4.810, c = 6.607 Å), and is 7.6 Å thick, with its lowest 52% of atoms held and Si outermost. In rev-vdW-DF2 it had the lowest surface energy, by only 1 to 3%, of 24 endings of 6 low-index faces that aren't polar, each in its smallest cell, at chemical potentials midway between those of the film's equilibria with its two neighbouring solids. In rev-vdW-DF2's tests of this slab with Cl, CO and an adatom, a finer k-mesh than the energies' moved an energy of adsorption by up to 0.006 eV (0.5%), a wider cell (where the site was the same) by 0.01 eV (1.0%), and more held layers by 0.03 eV (2.5%), where the percentages are of those energies' mean size.", "method": "Plane-wave PAW DFT in our DFT code. rev-vdW-DF2 made the structures and vibrations, from starts that learned potentials proposed, and r²SCAN+rVV10, optB88-vdW and RPBE are single points on those structures. optB88-vdW is close kin to rev-vdW-DF2, so their agreement shows little, and RPBE has no dispersion, so it binds large fragments too weakly. A star marks what is adsorbed. Each fragment is alone in its cell on a clean face, where a film that grows is crowded and rough. Energies are electronic, with no zero-point energy unless they say so. The slab is Nb27Si60, with its lowest 45 atoms held, in a cell of 1.53 nm² by 25 Å, with a dipole correction. Its k-mesh is 2×2 shifted for structures and 3×3 shifted for energies, which are extrapolated from a Gaussian smearing of 0.2 eV. Each energy had a search for lower electronic states. rev-vdW-DF2's also tested for a magnet, and the other methods have spin only where it found one. Wavenumbers are with the slab held still, so by the reduced mass the stretch of a bond to one of its atoms is too low, by up to about half where that atom is much the lighter. Reactants and products are each at their lowest found, and apart, from runs that aren't among those timed here. For a metal complex that any cycle doses, a whole silane, H2, O2, O3 and N2O, that is only among the forms in which it lands from the gas. Free molecules and solids were relaxed in rev-vdW-DF2 too, in cells and meshes of their own, and each method has one cutoff for them and the slab. Atoms count as bonded within 1.22 times the sum of their covalent radii plus 0.1 Å, and hollows of different stacking aren't told apart.", "search": "The learned potential PET-MAD began 18 scans and 40 guesses with the bonds half made, and refined the lowest, which it also tried at 24 other places. Another learned potential climbed from 32 copies of the lowest tops. DFT tried 4 of the lowest paths, and a lower one may exist. Moves between sites and conformers are taken to be faster than the step. One calculator jumped between all these structures, which is the likely cause of any warning on its trajectory's energy.", "known_errors": ["Against 15 barriers of small molecules on Ru, Rh, Ir and NiAl, derived from measurements (three are those of functionals that match molecular beams, one of them RPBE), the mean absolute error was 0.41 eV (46% of the mean size) in rev-vdW-DF2, 0.50 (55%) in r²SCAN+rVV10, 0.35 (39%) in optB88-vdW and 0.16 (18%) in RPBE. On average rev-vdW-DF2 put the 7 from the gas 0.56 eV (77%) too low, the 5 splittings on the surface 0.29 eV (31%) too low and the 3 recombinations 0.28 eV (22%) too high. In rev-vdW-DF2, 29 differences between them of over 0.2 eV (0.87 on average) were 58% off, and 86% had the right sign. So rev-vdW-DF2 missed our pass mark (0.2 eV and 25%, with differences under 50% off and 85% right in sign). RPBE met it. Trends between faces are barely tested. No measured case had a halogen, a precursor or a large ligand, or was on Mo or a silicide.", "A random 162 steps were searched again on PET-MAD alone, about three times as hard and from another seed. In rev-vdW-DF2 its top was over 0.1 eV lower (about 14% of a typical barrier) in 24, and that much higher in 11. Only 10 of the lower ones were converged saddles that lead to the products, and those were at most 0.5 eV lower.", "As a test of the program alone, VASP made r²SCAN+rVV10 single points on the same structures for 1099 steps of smaller fragments without spin. Its barriers differed from our DFT code's by a mean 0.004 eV (0.6% of their mean size), and by at most 0.03."], "outcome": "The top is a saddle that was converged on DFT's forces, with a negative curvature along its mode. DFT relaxations from its two sides gave the structures before and after it. Those could stop at 0.05 eV/Å, so either may be a shelf and no true minimum.", "top_above_the_reactants_eV": {"rev-vdW-DF2": 0.32, "r²SCAN+rVV10": 0.3, "optB88-vdW": 0.39, "RPBE": 0.56, "range": "0.26 eV, 66% of their mean size (0.09 eV without RPBE)"}, "top_above_the_free_molecule_eV": {"rev-vdW-DF2": 0.08, "r²SCAN+rVV10": 0.04, "optB88-vdW": 0.08, "RPBE": 0.63, "range": "0.59 eV, 284% of their mean size (0.04 eV without RPBE)", "signs": "agree"}, "reaction_energy_eV": {"rev-vdW-DF2": -0.3, "r²SCAN+rVV10": -0.32, "optB88-vdW": -0.14, "RPBE": 0.16, "range": "0.48 eV, 209% of their mean size (0.18 eV without RPBE)", "signs": "differ, but only by RPBE's"}, "rates": {"about": "By transition-state theory, at kT/h over the highest in free energy of the top and the two sides, with no tunnelling, diffusion or count of equivalent paths. Where two fragments meet, a constant is per site, and is to be multiplied by both coverages. The adsorbate's atoms vibrate harmonically on a rigid slab, with imaginary modes and those under 50 cm⁻¹ raised to that, which understates the entropy of what is loosely bound.", "°C": [200, 300, 400], "forward": {"rev-vdW-DF2_zero_point_change_to_the_top_eV": -0.08, "rev-vdW-DF2_prefactor_over_the_top_at_300_°C_per_s": "2.7e+11", "log10_rate_constant_per_s": {"rev-vdW-DF2": [8.8, 9.3, 9.7], "r²SCAN+rVV10": [9.0, 9.4, 9.8], "optB88-vdW": [8.1, 8.7, 9.1], "RPBE": [6.2, 7.2, 7.9], "range": [2.8, 2.2, 1.9], "range_without_RPBE": [0.9, 0.7, 0.7]}}, "backward": {"rev-vdW-DF2_zero_point_change_to_the_top_eV": -0.03, "rev-vdW-DF2_prefactor_over_the_top_at_300_°C_per_s": "1.5e+13", "log10_rate_constant_per_s": {"rev-vdW-DF2": [6.9, 8.0, 8.8], "r²SCAN+rVV10": [6.8, 8.0, 8.8], "optB88-vdW": [7.8, 8.7, 9.4], "RPBE": [9.1, 9.9, 10.4], "range": [2.3, 1.9, 1.6], "range_without_RPBE": [1.0, 0.7, 0.6]}}, "from_the_gas": {"about": "Of an ideal gas that is trapped at every collision, and then either leaves or takes this step, on 15 sites a nm².", "collisions_per_site_and_s_at_10_Pa": [8700.0, 7900.0, 7300.0], "log10_chance_per_collision": {"rev-vdW-DF2": [-4.3, -4.0, -3.8], "r²SCAN+rVV10": [-3.9, -3.7, -3.5], "optB88-vdW": [-4.3, -4.1, -3.8], "RPBE": [-10.1, -8.8, -7.9], "range": [6.2, 5.1, 4.4], "range_without_RPBE": [0.4, 0.4, 0.3]}}}, "in_rev-vdW-DF2": {"apart": {"SiHF3*": "no bond to the slab", "F*": "F to 1 Nb and 1 Si", "SiHF2*": "Si to 2 Nb and 1 Si; H to 1 Nb"}, "along_the_path": {"before": {"eV_against_the_top_on_the_structures_mesh": -0.32, "parting_Si2–F4_Å": 1.81, "bonded": "Si to 1 Nb and 1 Si; H to 1 Nb; F to 1 Si"}, "top": {"eV_against_the_top_on_the_structures_mesh": 0.0, "parting_Si2–F4_Å": 2.67, "bonded": "Si to 1 Nb and 1 Si; F to 1 Si"}, "after": {"eV_against_the_top_on_the_structures_mesh": -0.4, "parting_Si2–F4_Å": 3.21, "bonded": "Si to 1 Nb; F to 1 Si"}}, "at_the_top": {"bonds_to_the_slab_Å": {"Si2–Nb(s)": [2.57], "Si2–Si(s)": [2.78], "F4–Si(s)": [1.65]}, "own_bonds_Å": {"F1–Si2": 1.6, "Si2–H3": 1.53, "Si2–F5": 1.6}, "bader_charge_e": -1.06, "bader_charges_e": {"F1": -0.85, "Si2": 2.12, "H3": -0.61, "F4": -0.87, "F5": -0.85}, "work_function_eV": {"clean": 4.98, "with_it": 5.37}, "d_band_centre_of_the_bonded_atoms_when_clean_eV": 0.64, "largest_move_of_a_slab_atom_Å": 0.14, "wavenumbers_cm-1": "400i 45 66 101 143 161 173 176 328 549 581 721 817 879 1885", "structure_Å": "F1 0.00 0.00 2.76; Si2 -1.15 -0.65 1.87; H3 -2.23 0.41 1.67; F4 0.72 -2.54 1.63; F5 -1.80 -1.81 2.78; Nb(s) -1.44 -0.36 -0.67; Si(s) 0.25 -2.26 0.08"}}, "notes": ["SiHF3* is taken as it lands from the gas, with no full bond from its Si to the slab. A form with one may be much lower, and may be the one in which it lands on another face."], "run_times": ["a search for a fragment's poses with the learned potential PET-MAD (92 atoms): 346 s on 16 vCPUs (AMD EPYC).", "a search for a step's saddles with the learned potential PET-MAD (92 atoms): 1,129 s on 16 vCPUs (AMD EPYC).", "rev-vdW-DF2 search for a saddle and its ends in our DFT code, with the learned potential PET-MAD choosing the steps, 2 runs (92 atoms): 310 to 1,021 s each on 16 vCPUs (AMD EPYC).", "rev-vdW-DF2 relaxation of a slab in our DFT code (87 atoms): 33 s on 16 vCPUs (AMD EPYC).", "rev-vdW-DF2 single point on a slab in our DFT code, with a search for lower electronic states, 3 runs (87 to 92 atoms): 16 to 192 s each on 16 vCPUs (AMD EPYC).", "r²SCAN+rVV10 single point on a slab in our DFT code, with a search for lower electronic states, 2 runs (87 to 92 atoms): 89 to 149 s each on 16 vCPUs (AMD EPYC).", "optB88-vdW single point on a slab in our DFT code, with a search for lower electronic states, 2 runs (87 to 92 atoms): 42 to 48 s each on 16 vCPUs (AMD EPYC).", "RPBE single point on a slab in our DFT code, with a search for lower electronic states, 2 runs (87 to 92 atoms): 24 to 32 s each on 16 vCPUs (AMD EPYC).", "searches for saddles and their ends with a learned potential, and not DFT (92 atoms): 27 s on one shared H100.", "rev-vdW-DF2 force constants of an adsorbate by finite differences in our DFT code (92 atoms): 415 s on 16 vCPUs (AMD EPYC)."]}